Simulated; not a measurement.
{"title": "2 Bi (top layer) → Bi₂(g) + a dimer vacancy, at the two atoms of one dimer (bare Bi and bare Bi) on Ge(001)-2×1, with its top layer of Bi", "sort": "desorption of a group V dimer", "process": "epitaxy on Ge from the vapour, or its doping, pretreatment or contamination", "equation": "2 Bi (top layer) → Bi₂(g) + a dimer vacancy", "surface": "Ge(001)-2×1, with its top layer of Bi: rows of dimers, eight to a cell. It is clean. The site is the two atoms of one dimer (Bi and Bi), which are bare.", "series": [{"series": "desorption of a group V dimer, as the crystal changes (reaction: 2 Bi (top layer) → Bi₂(g) + a dimer vacancy; face: (001)-2×1; cover of the other sites: none; top layers: one whole layer of the element that leaves; at the two atoms of one dimer (bare Bi and bare Bi))", "what_changes": "the crystal", "here": "Ge"}, {"series": "desorption of a group V dimer, as the reaction changes (crystal: Ge; face: (001)-2×1; cover of the other sites: none; site: the two atoms of one dimer; top layers: one whole layer of the element that leaves)", "what_changes": "the reaction", "here": "2 Bi (top layer) → Bi₂(g) + a dimer vacancy, at the two atoms of one dimer (bare Bi and bare Bi)"}, {"series": "desorption of a group V dimer, as the top layers change (reaction: 2 Bi (top layer) → Bi₂(g) + a dimer vacancy; crystal: Ge; face: (001)-2×1; cover of the other sites: none; at the two atoms of one dimer (bare Bi and bare Bi))", "what_changes": "the top layers", "here": "one whole layer of the element that leaves"}], "method": {"slab": "The slab has 7 atomic layers, and was built at the bulk's r²SCAN+rVV10 lattice constants. Its lowest two layers are held, as is the underside's ending of H. The top's reconstruction and cover were chosen, and weren't tested against others. For this record DFT relaxed all but the 64 held atoms of the slab's 144 (Bi₁₆Ge₉₆H₃₂), in a periodic cell of 16.00 by 16.00 Å at 90° (2.56 nm²) that is 25 Å high.", "dft": "Plane-wave PAW DFT in our DFT code, with a cutoff of 510 eV (around which the plane waves fade out), the single k-point (0.25, 0.25), Gaussian smearing of 0.02 eV and a dipole correction. Each gas is one molecule in a box, at the same cutoff. Structures were converged on r²SCAN+rVV10's own forces, to 0.03 eV/Å unless a doubt says otherwise, by our optimiser, in which a learned potential only chooses the next point. Each energy is then a single point with a search for lower electronic states, magnetic ones included. The values in HSE06-D3(BJ), rev-vdW-DF2 and RPBE are such single points on r²SCAN+rVV10's structures, and not those methods' own minima or saddles. RPBE has no dispersion term, so can put a state that dispersion binds, as it does a large adsorbed molecule, far too high. The values on a finer k-mesh are single points on the same structures. VASP 6.6.1 repeated r²SCAN+rVV10's single points, with its own PAW datasets and a cutoff of 600 eV.", "search": "Paths were searched with the potential PET-MAD (PET-MAD-S 1.6, learned from r²SCAN without spin), with D3(BJ) added. From 1 choice of reacting atoms it relaxed 80 poses with the bonds half made, tried to climb from 1 of them to saddles, and drove the bonds from 10 other starts, and found 5 paths, repeats included. One of the lowest paths was then tried in DFT. A lower path, or another reaction altogether, may exist.", "zero_point_terms": "They are harmonic, from the vibrations of 16 atoms at and around the reacting bonds, with all the others held. Each is for r²SCAN+rVV10's own states, and needn't suit a method whose value is between others."}, "known_errors": ["This sort of step hasn't been checked against measurements. Where 17 of our saddles' energies from the gas were set against experiments, mostly for small molecules on silicon and metals, r²SCAN+rVV10 was off by 0.38 eV on average (70% of their mean size), and too low in 16. On the same structures the error was 0.30 eV (55%) in rev-vdW-DF2, 0.28 eV (51%) in RPBE.", "In 94 random steps of this kind, a second search with two to four times the tries found a path more than 0.1 eV lower, or one with no barrier, in 6, where barriers averaged 1.0 eV. Six slower ones hadn't ended, and neither search can find a mechanism that wasn't among its routes.", "On our structures, mostly of non-metals, VASP's single points repeated 133 of r²SCAN+rVV10's barriers to 0.008 eV on average (1% of their mean size), and 159 reaction energies to 0.012 eV (1%). A finer k-mesh moved such values by under 0.01 eV on average (under 1%), and by 0.17 eV at most.", "Energies are electronic ones, extrapolated to no smearing, with no zero-point, thermal or entropy terms and no spin–orbit coupling. They hold for this slab and coverage, and the slab's size wasn't varied for this case."], "doubts": ["The two atoms are the first to leave a perfect layer, and leave a vacancy in it. So these values needn't be those that are measured as a whole layer desorbs."], "reacting_bonds": {"site_and_mechanism": "the two atoms leave together", "bonds_to_break": ["Bi11–Ge23", "Bi11–Ge27", "Bi12–Ge28", "Bi12–Ge24"]}, "outcome": "No saddle was found. The atoms were dragged into the product's bonding, and fell out of it when they were let go. So as far as it was followed, the step needs only the rise to the products apart. The rest of the way to the gas wasn't calculated.", "values": [{"quantity": "rise with no saddle", "definition": "The energy of the products apart less that of the surface before the step. r²SCAN+rVV10 found no saddle on the way. The other methods didn't test for one.", "eV": {"r²SCAN+rVV10": 4.36, "HSE06-D3(BJ)": 5.23, "rev-vdW-DF2": 3.47, "RPBE": 2.24, "r²SCAN+rVV10 on a finer k-mesh": 4.32, "r²SCAN+rVV10 in VASP": 4.33}, "agreement": "The slab's 3 methods with dispersion span 1.76 eV, or 40% of r²SCAN+rVV10's value.", "zero_point_term_to_add_eV": {"r²SCAN+rVV10": -0.05}}, {"quantity": "reaction energy", "definition": "The energy of the products apart less that of the surface before the step. It's negative where the step releases energy. The surface after is the lowest of 3 relaxed forms.", "eV": {"r²SCAN+rVV10": 4.36, "HSE06-D3(BJ)": 5.23, "rev-vdW-DF2": 3.47, "RPBE": 2.24, "r²SCAN+rVV10 on a finer k-mesh": 4.32, "r²SCAN+rVV10 in VASP": 4.33}, "agreement": "The slab's 3 methods with dispersion agree on the sign, and span 1.76 eV, or 40% of r²SCAN+rVV10's value. RPBE, without dispersion, has the same sign as r²SCAN+rVV10.", "zero_point_term_to_add_eV": {"r²SCAN+rVV10": -0.05}}], "notes": ["In rev-vdW-DF2 the atoms' moments differ much from r²SCAN+rVV10's in the leaving gas.", "In RPBE the atoms' moments differ much from r²SCAN+rVV10's in the leaving gas."], "states": {"about": "All of these are r²SCAN+rVV10's, unless a key names another method. An atom's number is its place in the cell, and a bonded neighbour is any atom within about 1.3 times the sum of the covalent radii, which at a saddle can be a mere contact. Energies count from the surface before the step, with any arriving gas far away. Bader's charges are left out where their basins were doubtful, and on a slab with covalent bonds between like atoms, where their signs can mislead. Löwdin's are on another scale, and are too positive by the electrons that their orbitals miss, as their mean shows. Atoms' moments are Hirshfeld's. A slab's gap and edges are those of the whole thin slab at its k-points, surface states and underside included, so they aren't the material's own. Those points omit Γ, so they can overstate even the slab's gap, and serve only to compare states. Where a molecule has no bound empty level, its LUMO is a state of its box. The dipole is the whole cell's, and is positive where its positive end is on top.", "in_order": [{"state": "the surface before the step", "is": "a minimum", "energy_eV": 0.0, "lengths_Å": {"Bi11–Ge23": 2.71, "Bi11–Ge27": 2.71, "Bi12–Ge28": 2.71, "Bi12–Ge24": 2.71}, "bonded_neighbours_Å": {"Bi11": "Ge23 2.71, Ge27 2.71, Bi12 3.11", "Bi12": "Ge24 2.71, Ge28 2.71, Bi11 3.11", "Ge23": "Ge39 2.42, Ge38 2.47, Bi11 2.71, Bi7 2.71", "Ge24": "Ge39 2.42, Ge40 2.47, Bi12 2.71, Bi8 2.71", "Ge27": "Ge43 2.42, Ge42 2.47, Bi15 2.71, Bi11 2.71", "Ge28": "Ge43 2.42, Ge44 2.47, Bi12 2.71, Bi16 2.71"}, "loewdin_charges_e": {"Bi11": 0.11, "Bi12": 0.11, "Ge23": -0.07, "Ge24": -0.07, "Ge27": -0.07, "Ge28": -0.07, "mean of all atoms": 0.03}, "gap_eV": {"r²SCAN+rVV10": 1.32, "HSE06-D3(BJ)": 1.65}, "band_edges_from_the_vacuum_eV": {"r²SCAN+rVV10": {"highest_filled": -4.7, "lowest_empty": -3.39}, "HSE06-D3(BJ)": {"highest_filled": -4.84, "lowest_empty": -3.19}}, "dipole_e_Å": 0.44}, {"state": "the path's start", "is": "a minimum", "energy_eV": 0.0, "lengths_Å": {"Bi11–Ge23": 2.71, "Bi11–Ge27": 2.71, "Bi12–Ge28": 2.71, "Bi12–Ge24": 2.71}}, {"state": "the path's end", "is": "no minimum, but the point to which the atoms were dragged", "energy_eV": 3.67, "lengths_Å": {"Bi11–Ge23": 4.47, "Bi11–Ge27": 4.93, "Bi12–Ge28": 4.66, "Bi12–Ge24": 5.11}, "other_bonds_since_the_reactants": "Ge23–Ge27 and Ge24–Ge28 formed"}, {"state": "the surface after the step", "is": "a minimum", "bonded_neighbours_Å": {"Ge23": "Ge39 2.46, Ge38 2.48, Ge27 2.80, Bi7 2.84", "Ge24": "Ge39 2.46, Ge40 2.48, Ge28 2.80, Bi8 2.84", "Ge27": "Ge43 2.46, Ge42 2.48, Ge23 2.80, Bi15 2.84", "Ge28": "Ge43 2.46, Ge44 2.48, Ge24 2.80, Bi16 2.84"}, "loewdin_charges_e": {"Ge23": -0.03, "Ge24": -0.03, "Ge27": -0.03, "Ge28": -0.03, "mean of all atoms": 0.03}, "gap_eV": {"r²SCAN+rVV10": 0.83, "HSE06-D3(BJ)": 1.14}, "band_edges_from_the_vacuum_eV": {"r²SCAN+rVV10": {"highest_filled": -4.7, "lowest_empty": -3.87}, "HSE06-D3(BJ)": {"highest_filled": -4.83, "lowest_empty": -3.7}}, "dipole_e_Å": 0.48, "other_bonds_since_the_reactants": "Ge23–Ge27 and Ge24–Ge28 formed"}, {"state": "the leaving gas", "is": "a molecule of Bi₂", "bonded_neighbours_Å": {"Bi11": "Bi12 2.66", "Bi12": "Bi11 2.66"}, "loewdin_charges_e": {"Bi11": 0.04, "Bi12": 0.04, "mean of all atoms": 0.04}, "moments_muB": {"molecule": 0.0, "Bi11": 0.87, "Bi12": -0.87}, "homo_lumo_gap_eV": {"r²SCAN+rVV10": 2.53, "HSE06-D3(BJ)": 2.71}}]}, "structures": {"about": "Positions in Å of the reacting groups and the atoms that hold them, with the vacuum along +z. The slab is periodic in its plane, so two bonded atoms may be printed a cell apart. The minima and saddles are r²SCAN+rVV10's.", "the path's start": "Bi7 8.45 4.00 15.85; Bi8 11.56 4.00 15.85; Bi11 8.45 8.00 15.85; Bi12 11.56 8.00 15.85; Bi15 8.45 12.00 15.85; Bi16 11.56 12.00 15.85; Ge23 8.10 6.00 14.05; Ge24 11.90 6.00 14.05; Ge27 8.10 10.00 14.05; Ge28 11.90 10.00 14.05; Ge38 6.00 6.00 12.75; Ge39 10.00 6.00 12.55; Ge40 14.00 6.00 12.75; Ge42 6.00 10.00 12.75; Ge43 10.00 10.00 12.55; Ge44 14.00 10.00 12.75", "the surface after the step": "Bi7 8.46 4.45 15.80; Bi8 11.54 4.45 15.80; Bi15 8.46 11.55 15.80; Bi16 11.54 11.55 15.80; Ge23 8.07 6.60 13.99; Ge24 11.93 6.60 13.99; Ge27 8.07 9.40 13.99; Ge28 11.93 9.40 13.99; Ge38 6.01 6.07 12.72; Ge39 10.00 6.17 12.53; Ge40 13.99 6.07 12.71; Ge42 6.01 9.93 12.72; Ge43 10.00 9.83 12.53; Ge44 13.99 9.93 12.71"}, "run_times": ["relaxations with the learned potential PET-MAD and D3(BJ) (144 atoms): 98 s on 8 vCPUs (AMD EPYC).", "r²SCAN+rVV10 relaxation in our DFT code, with the learned potential PET-MAD choosing the steps, 5 runs (142 to 144 atoms): 119 to 1,153 s each on 16 vCPUs (AMD EPYC, Intel Xeon).", "r²SCAN+rVV10 single point in our DFT code, with a search for lower electronic states, 8 runs (142 to 144 atoms): 227 to 5,651 s each on 16 vCPUs (AMD EPYC, AMD EPYC 9755, Intel Xeon).", "search for the step's paths with the learned potential PET-MAD and D3(BJ) (144 atoms): 885 s on 16 vCPUs (AMD EPYC).", "r²SCAN+rVV10 search for saddles and their ends in our DFT code, with the learned potential PET-MAD choosing the steps (144 atoms): 24,678 s on 16 vCPUs (Intel Xeon).", "r²SCAN+rVV10 relaxation of a molecule in our DFT code, with the learned potential PET-MAD choosing the steps, 2 runs (2 atoms): 65 s each on 8 vCPUs (Intel Xeon).", "r²SCAN+rVV10 single point of a molecule in our DFT code, with a search for lower electronic states, 3 runs (2 atoms): 227 to 237 s each on 8 vCPUs (Intel Xeon).", "rev-vdW-DF2 single point of a molecule in our DFT code, with a search for lower electronic states (2 atoms): 43 s on 8 vCPUs (Intel Xeon).", "RPBE single point of a molecule in our DFT code, with a search for lower electronic states (2 atoms): 24 s on 8 vCPUs (Intel Xeon).", "HSE06-D3(BJ) single point of a molecule in our DFT code, with a search for lower electronic states (2 atoms): 62 s on 8 vCPUs (Intel Xeon).", "rev-vdW-DF2 single point in our DFT code, with a search for lower electronic states, 2 runs (142 to 144 atoms): 426 to 544 s each on 16 vCPUs (Intel Xeon).", "RPBE single point in our DFT code, with a search for lower electronic states, 2 runs (142 to 144 atoms): 283 to 399 s each on 16 vCPUs (Intel Xeon).", "a run of our DFT code that needed more memory, 2 runs (142 to 144 atoms): 500 to 543 s each on 16 vCPUs (AMD EPYC, Intel Xeon).", "HSE06-D3(BJ) single point in our DFT code, with a search for lower electronic states, 2 runs (142 to 144 atoms): 831 to 1,315 s each on 32 vCPUs (AMD EPYC, Intel Xeon).", "r²SCAN+rVV10 single point in our DFT code, with a search for lower electronic states, 2 runs (142 to 144 atoms): 1,097 to 1,233 s each on 60 vCPUs (Intel Xeon).", "r²SCAN+rVV10 force constants by finite differences in our DFT code, 2 runs (142 to 144 atoms): 5,827 to 7,468 s each on 16 vCPUs (AMD EPYC 9755, Intel Xeon).", "r²SCAN+rVV10 force constants by finite differences in our DFT code (2 atoms): 224 s on 8 vCPUs (Intel Xeon)."]}